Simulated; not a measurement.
{"formula": "PbTe", "space_group": "Fm-3m", "property": "the elastic constants, and the bulk, shear and Young's moduli", "method": {"name": "small strains, starting from the crystal as relaxed in revPBE", "program": "our DFT code", "run_in": "revPBE", "as_run": ["Our DFT code strained the relaxed crystal, in revPBE."], "in_general": "The cell is strained slightly along each independent direction, its atoms are relaxed, and the elastic constants are read from the stresses, in the ground state's own method and magnetic order. The moduli are Hill's means for a dense polycrystal at 0 K. They say how a perfect crystal gives at first, and nothing of when it yields or breaks. Our DFT code, VASP or ABINIT gives the forces and stresses, and our own scripts fit the constants to them. Outside our DFT code they also relax the atoms, and they correct VASP's stress for its cutoff."}, "notes": ["Our DFT code strained the relaxed crystal, in revPBE."], "caution": "Some of these results are doubtful; see the notes after them.", "values": {"bulk_modulus_in_GPa": 35, "shear_modulus_in_GPa": 23, "Young's_modulus_in_GPa": 56}, "structure": {"cell": {"a": 6.63}, "sites": [["Pb", "4a", 0, 0, 0], ["Te", "4b", 0.5, 0.5, 0.5]], "relaxed_in": "revPBE", "starting_structure": "a measured one from the Crystallography Open Database"}, "notes_on_the_results": {"notes": ["Elastic constants in GPa (atoms relaxed under strains of about 1%): C₁₁ = 94.0, C₁₂ = 5.8, C₄₄ = 13.8.", "A polycrystal, by Hill's mean: bulk modulus 35.2 GPa, shear modulus 22.5 GPa, Young's modulus 55.7 GPa, Poisson's ratio 0.24. The crystal is so anisotropic that the mean is only a rough guide, since Reuss's and Voigt's bounds put the shear modulus between 19.1 and 25.9 GPa."]}, "run_times": {"this_calculation": ["Our DFT code, revPBE relaxation in a fixed cell for the elastic constants, 2 runs (2 atoms, 9×9×9 k-mesh, 1 step): 3 to 17 s each on 4 vCPUs (Intel Xeon)."]}}